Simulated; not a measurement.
{"formula": "BaSrMg2Sn2", "space_group": "P-3m1", "property": "Mössbauer parameters", "of": {"nucleus": "119Sn"}, "method": {"name": "r²SCAN", "program": "dft", "known_error": "In our tests its isomer shifts missed 27 measured ones by 0.12 mm/s on average, and its splittings were typically a quarter off, and too large for tin(II)."}, "notes": ["The parameters are for atoms at rest. Velocities are for the γ ray of 23.87 keV. The splitting has the sign of eQVzz, for the excited level's tabulated quadrupole moment Q of −132 mb (Stone, IAEA, INDC(NDS)-0833, 2021).", "The isomer shift is against CaSnO₃ or SnO₂, from the density at the nucleus by a straight line that is fitted to the measured shifts of 27 sites. How well it ranks similar crystals hasn't been tested.", "Spin–orbit coupling is left out, which can move the gradients at and beside Sn. In our tests it moved some heavy elements' by next to nothing, and Bi's in Bi₂Se₃ by over half."], "structure": {"cell": {"a": 5.012, "c": 8.874}, "sites": [["Ba", "1a", 0, 0, 0], ["Sr", "1b", 0, 0, 0.5], ["Mg", "2d", "1/3", "2/3", 0.2898], ["Sn", "2d", "1/3", "2/3", 0.7314]], "relaxed_in": "r²SCAN", "starting_structure": "a calculated one from the Alexandria database"}, "values": {"sites": {"Sn": {"isomer_shift_mm_per_s": 1.8, "quadrupole_splitting_mm_per_s": -0.03, "Vzz_1e21_V_per_m2": 0.36, "asymmetry": 0, "Vzz_axis": "along c"}}}, "ground_state": {"method": "r²SCAN", "program": "dft", "energy_above_hull_meV_per_atom": 57, "magnetic_order": "none"}, "notes_on_the_results": {"notes": ["By Löwdin's projections, Sn's valence shell holds 1.47 s and 3.80 p electrons, of which the p orbital along the axis of Vzz holds 1.27 electrons, and the two across it 1.27 each on average. These counts move charge from anions to cations, so they compare only between sites with like neighbours, and to about 0.03 electron. In our tests an imbalance of under 0.2 electron followed the gradient poorly. In a few test crystals an s electron was worth about +3.6 mm/s of shift, and a p electron −0.4."]}, "run_times": {"this_property": ["r²SCAN single point with electric field gradients (6 atoms, 2,560 k-points): 11 s on 16 vCPUs (AMD EPYC).", "r²SCAN single point with electric field gradients (6 atoms, 1,125 k-points): 21 s on 4 vCPUs (AMD EPYC).", "r²SCAN single point (6 atoms, 576 k-points): 14 s on 4 vCPUs (AMD EPYC).", "Together these used 5.3 vCPU-minutes."]}}